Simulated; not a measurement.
{"formula": "Mn6GeSi", "space_group": "P4/mmm", "property": "electric field gradients and quadrupole couplings", "method": {"name": "r²SCAN", "program": "dft", "known_error": "In our tests on 74 crystals, none a known magnet or with a U, 83 quadrupole couplings lay typically 10% from the measured ones, but small ones can be far off, and in four salts with nearly degenerate d orbitals Fe's Mössbauer splittings were mostly 1.6 to 3 times too large."}, "notes": ["The gradients are for atoms at rest. Vzz is the tensor's principal value of largest size. A coupling is the size of eQVzz/h, for the isotope's tabulated quadrupole moment Q (Stone, IAEA, INDC(NDS)-0833, 2021). A site's number counts its element's sites in the structure's order.", "The gradients are those of the magnetic state, whose order, uneven filling of the orbitals or slight distortion can give a site a gradient or an asymmetry that the structure's symmetry forbids. Where it makes a site's atoms differ, the largest is given. An NQR line leaves out the hyperfine field of that order, which would split it.", "The remaining notes are on the crystal's structure and ground state.", "A non-collinear magnetic order, of which none was calculated, may be lower.", "r²SCAN can give a metal moments that are too large, or that the real one lacks, and can choose the wrong order.", "r²SCAN's large moments on Mn made several metals' volumes over 5% too large in our tests."], "caution": "Some of these results are doubtful; see the notes after them.", "values": {"sites": {"Mn1": {"Vzz_1e21_V_per_m2": -5.64, "asymmetry": 0.0, "Vzz_axis": "along c", "isotope": "55Mn", "quadrupole_coupling_size_MHz": 45.0, "highest_NQR_line_MHz": 13.5}, "Mn2": {"Vzz_1e21_V_per_m2": -4.54, "asymmetry": 0.0, "Vzz_axis": "along c", "isotope": "55Mn", "quadrupole_coupling_size_MHz": 36.2, "highest_NQR_line_MHz": 10.9}, "Mn3": {"Vzz_1e21_V_per_m2": -5.65, "asymmetry": 0.09, "Vzz_axis": "at right angles to c", "isotope": "55Mn", "quadrupole_coupling_size_MHz": 45.1, "highest_NQR_line_MHz": 13.5}, "Ge": {"Vzz_1e21_V_per_m2": 1.31, "asymmetry": 0.0, "isotope": "73Ge", "quadrupole_coupling_size_MHz": 6.21, "highest_NQR_line_MHz": 1.03}, "Si": {"Vzz_1e21_V_per_m2": 0.0}}}, "structure": {"cell": {"a": 3.786, "c": 7.393}, "sites": [["Mn", "1a", 0, 0, 0], ["Mn", "1b", 0, 0, 0.5], ["Mn", "4i", 0, 0.5, 0.2584], ["Ge", "1c", 0.5, 0.5, 0], ["Si", "1d", 0.5, 0.5, 0.5]], "relaxed_in": "r²SCAN", "starting_structure": "a guess, made by putting other elements into another crystal's structure, and relaxing or resizing it with learned potentials"}, "ground_state": {"method": "r²SCAN", "program": "dft", "energy_above_hull_meV_per_atom": 37, "magnetic_order": "ferrimagnetic", "kind_of_order_is_decided_in_this_method": false}, "notes_on_the_results": {"notes": ["By Löwdin's projections, Mn1's d orbitals hold 5.66 electrons, and dxy + dx²−y² − (dxz + dyz)/2 − dz² is −0.08, with z along the axis of Vzz; Mn2's d orbitals hold 5.73 electrons, and dxy + dx²−y² − (dxz + dyz)/2 − dz² is −0.04, with z along the axis of Vzz; Mn3's d orbitals hold 5.79 electrons, and dxy + dx²−y² − (dxz + dyz)/2 − dz² is −0.16, with z along the axis of Vzz. These counts move charge from anions to cations, so they compare only between sites with like neighbours, and to about 0.03 electron. A positive imbalance makes Vzz more positive, but uneven p orbitals, which aren't counted, often outweigh it.", "At Si, Vzz is under 0.005 in size, and is counted as zero.", "At Ge, a coarser mesh of k-points may change the gradient by up to a quarter, or by 0.04 × 10²¹ V/m² where it is small.", "The remaining notes are on the crystal's structure and ground state.", "Learned potentials relaxed some other structures of this formula and put them higher, and DFT didn't calculate them, so one may still be lower.", "The magnetic order is undecided, since the lowest states are too close to rank with confidence.", "In its magnetic order, a distortion shifts atoms by up to 0.08 Å, which is averaged out in the structure that is given."]}, "run_times": {"this_property": ["r²SCAN single point with electric field gradients, 2 runs (8 atoms, spin-polarised): 51 s (1,728 k-points) and 90 s (3,600 k-points) on 16 vCPUs (AMD EPYC).", "r²SCAN single point (8 atoms, 968 k-points, spin-polarised): 2.1 min on 4 vCPUs (AMD EPYC).", "Together these used 46 vCPU-minutes."]}}